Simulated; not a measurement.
{"film": "amorphous In–Ga–Zn oxide (In:Ga:Zn = 4:1:1)", "defect": "an oxygen vacancy", "method": "Plane-wave PAW DFT in VASP 6.6.1, with the potentials In_d, Ga_d_GW, Zn, O and H, at 450 eV, in a periodic amorphous cell of about 72 metal atoms, made self-consistent at the one k-point (¼, ¼, ¼). Each run begins with a rough one in PBEsol, which in a charged cell gives a BRMIX warning, as it starts from neutral atoms. Every run is a single point at a structure that r²SCAN relaxed in our DFT code, in a cell that a learned potential had quenched. A defect's structure is a minimum from a search about one site. It needn't be the lowest there, nor its charge the stable one. The cell has one defect for about 100 O, and a uniform background cancels any charge. Its O are matched to the perfect film's by the least movement, which also names any vacant site, and a distance from the defect is from the nearest of that site and its H. r²SCAN and LAK are meta-GGAs, and HSE06 is a screened hybrid. A shift is a core electron's binding energy, as XPS sees it, less its element's mean in the perfect cell. An initial-state shift has no hole, and is that of the depth of r²SCAN's 1s level, for the metals too. A shift with the hole comes from the cost in total energy of taking an electron from one atom's O 1s, In 3d, Ga 2p or Zn 2p shell and out of the cell, while the valence electrons relax, without spin, and the atoms and the other core electrons are held. That cost less the 1s level's depth is set against its mean over eight O, or two atoms of that metal, drawn at random from the perfect cell, and the difference is added to the initial-state shift. A defect's cell is aligned with the perfect one on the levels of the half of the atoms that lie furthest from the defect. The atoms described are any hydroxyl's O, the nearest metal to any H on metal and, where electrons are trapped, the nearby metal or pair of metals whose spheres gain most s electrons in r²SCAN. Beside an H, those must also match the metals that hold the electrons in our DFT code. If that leaves no O or no metal, the most changed one is added, which is that within 4 Å whose 1s level the defect moves most, up or down. In, Ga and Zn count as bonded to O within 2.65, 2.35 and 2.5 Å, and to H within 2.45, 2.2 and 2.25, and H to O within 1.3.", "film's_making": "The film is modelled by 7 cubic, periodic and stoichiometric cells of 174 atoms, with no surface and no hydrogen of their own. A learned potential cooled each from a melt, at 10 K/ps from 1,900 to 700 K, at no pressure. 1 more of this film's cells was dropped for beginning to crystallise. r²SCAN relaxed the cells to zero pressure, though a cube keeps a shear stress of about 1 GPa, and aged them: it put a vacancy (neutral, and +2) or a proton at each O, or a hydride beside each metal atom, relaxed, undid that and relaxed again, and kept any form that was over 0.04 eV lower with no O–O or metal–metal bond. A wider search can still find lower ones. A sputtered or ALD film isn't made so, and its structure may differ.", "known_errors": "An initial-state shift can have the wrong sign beside a defect: in our first 450 or so defects, r²SCAN's hole added 0.4 to 1.0 eV at a hydroxyl, and took 0.3 to 1.0 eV from a metal with trapped electrons, 0.2 ± 0.1 from a hydride's metal and 0.1 ± 0.2 from an O beside a vacancy. Beside a charged defect that was alone, with no free carriers, the shifts would be roughly 0.2 eV higher for each positive charge and lower for each negative one, which can be 100% of them, and that isn't added. The few drawn atoms leave the zero of the shifts with a hole unsure by about 0.04 eV, or 8% of a shift of 0.5 eV. In five defects' cells, a cutoff of 600 eV or four k-points moved r²SCAN's shifts by at most 0.01 eV, or 2% of their mean size. Between gases, such shifts were within about 5% of those of PySCF with all electrons, though each metal had only two or three gases. No larger cell was tried, and no second code has repeated a film.", "lab_check": "Against hydroxyls' measured O 1s shifts in eight crystalline hydroxides and oxyhydroxides, r²SCAN's were 14% (0.16 eV) off on average, mostly too small, which passes our bar of 25%. LAK's and HSE06's were 12% off. In amorphous InGaZnO₄, ZnGa₂O₄ and ZnAl₂O₄, seven separations of O 1s from a metal's line, less the same in that metal's own oxide, were 92% (0.23 eV) off in r²SCAN, which misses that bar, though the sources themselves scatter by 0.1 to 0.3 eV. The shifts of metal–metal bonds in GaSe and InSe had the right sign and were 33% too small, but are too few for a test. No shift at a vacancy or a hydride was checked.", "series": "XPS shifts: oxygen vacancies in amorphous In–Ga–Zn oxide (In:Ga:Zn = 4:1:1)", "cell": {"name": "cell 1, site 98, from a later search", "atoms_with_no_defect": "In48 Ga12 Zn12 O102", "side_Å": 13.16, "film's_density_g/cm³": 6.37}, "charge": "0", "metals_about_the_vacant_site_in_the_perfect_film": "In4", "atoms_within_4_Å_of_the_defect_or_described_below,_by_their_numbers_in_this_cell,_xyz_in_Å": "the vacant site: 0.00 0.00 0.00; In 7: -0.95 -1.41 0.45; In 0: 1.84 -0.63 -0.59; O 105: 1.98 -0.02 1.39; In 23: 0.19 0.84 2.29; O 153: 0.67 -0.04 -2.38; In 29: -0.94 1.45 -2.04; O 111: -2.67 -0.21 0.55; O 149: -1.33 2.45 -0.21; O 123: -0.61 -1.10 2.70; O 135: -1.56 -2.00 -1.73; O 116: 1.40 -2.60 -1.32; O 167: 0.84 2.72 1.77; In 35: 0.08 -2.09 -2.98; O 168: -0.93 -3.50 0.84; O 154: -2.74 0.58 -2.57; In 21: -3.12 1.89 1.08; In 39: -3.60 -0.69 -1.19; O 129: -2.04 1.45 2.93; O 172: 0.55 2.76 -2.73", "about_this_form": ["In r²SCAN this form's highest filled level lies over the conduction edge or within 0.3 eV of it, so in a larger cell the band may take its electrons."], "atoms": [{"line": "O 1s of atom 129", "is": "the most changed O within 4 Å", "neighbours_(and_how_many_O_each_metal_has)": "In at 2.17 Å (6 O), In at 2.19 Å (6 O), In at 2.35 Å (6 O), In at 2.40 Å (5 O)", "from_the_defect_Å": 3.86, "in_the_perfect_film": "In at 2.13 Å (6 O), In at 2.14 Å (6 O), In at 2.21 Å (6 O)", "moved_from_there_Å": 0.22, "initial-state_shift_in_r²SCAN_eV": -0.01, "of_which_the_change_from_the_perfect_film_eV": 0.42, "shift_with_the_hole_eV": {"r²SCAN": -0.4, "LAK": -0.4, "HSE06": -0.43}}, {"line": "In 3d of atom 7", "is": "a metal with a share of the trapped electrons", "neighbours": "O at 2.10, 2.13, 2.30 and 2.34 Å; nearest metal In at 3.08 Å", "from_the_defect_Å": 1.76, "in_the_perfect_film": "O at 2.06, 2.07, 2.12, 2.21 and 2.21 Å; nearest metal In at 3.15 Å", "moved_from_there_Å": 0.4, "s_electrons_gained_in_r²SCAN": 0.14, "initial-state_shift_in_r²SCAN_eV": 0.44, "of_which_the_change_from_the_perfect_film_eV": 0.09, "shift_with_the_hole_eV": {"r²SCAN": -0.54, "LAK": -0.56, "HSE06": -0.67}}, {"line": "In 3d of atom 0", "is": "a metal with a share of the trapped electrons", "neighbours": "O at 2.08, 2.09, 2.15 and 2.22 Å; nearest metal In at 3.08 Å", "from_the_defect_Å": 2.03, "in_the_perfect_film": "O at 2.06, 2.09, 2.11, 2.20 and 2.24 Å; nearest metal In at 3.27 Å", "moved_from_there_Å": 0.17, "s_electrons_gained_in_r²SCAN": 0.05, "initial-state_shift_in_r²SCAN_eV": 0.36, "of_which_the_change_from_the_perfect_film_eV": 0.3, "shift_with_the_hole_eV": {"r²SCAN": -0.25, "LAK": -0.31, "HSE06": -0.32}}], "other_atoms_within_4_Å": {"columns": "the atom (and its neighbours), its distance from the defect in Å, its initial-state shift in r²SCAN, and the change in that from the perfect film, in eV", "rows": ["O 105 (In3) 2.42 -0.19 0.27", "In 23 (5 O) 2.45 0.18 0.32", "O 153 (In3Ga) 2.47 0.44 0.27", "In 29 (5 O) 2.68 0.24 0.27", "O 111 (In3) 2.73 -0.25 -0.04", "O 149 (In4) 2.80 -0.34 0.13", "O 123 (In4) 2.98 0.58 -0.14", "O 135 (In3Ga, was In2Ga) 3.07 0.24 0.08", "O 116 (In3) 3.23 0.06 -0.01", "O 167 (In4) 3.35 -0.22 -0.01", "In 35 (5 O) 3.64 0.55 0.02", "O 168 (In2Ga) 3.72 0.12 -0.30", "O 154 (In3) 3.80 -0.26 -0.07", "In 21 (6 O) 3.80 -0.42 0.16", "In 39 (5 O, was 4 O) 3.86 -0.19 -0.14", "O 172 (In2Ga) 3.92 -0.20 0.04"]}, "initial-state_shifts_in_r²SCAN_of_the_cell's_101_O": {"mean_change_from_the_perfect_film_of_the_12_within_4_Å_eV": 0.05, "greatest_eV": {"here": 0.94, "at_the_same_sites_in_the_perfect_film": 0.9}, "number_over_+0.8_eV": {"here": 1, "at_the_same_sites_in_the_perfect_film": 1}}, "mean_seconds_for_one_hole_on_16_vCPUs,_with_the_last_two_starting_from_r²SCAN's_orbitals": {"the start in PBEsol": 270, "r²SCAN": 402, "LAK": 482, "HSE06": 2465}, "run_times": ["r²SCAN ground state, with core levels and field gradients, in VASP, 2 runs (173 to 174 atoms): 475 to 703 s each on 16 vCPUs (Intel Xeon).", "single points with a core hole in r²SCAN, then LAK, then HSE06, in VASP, 3 runs (173 atoms): 2,835 to 4,504 s each on 16 vCPUs (AMD EPYC, Intel Xeon).", "LAK ground state, with core levels and field gradients, in VASP (173 atoms): 914 s on 16 vCPUs (AMD EPYC).", "HSE06 ground state, with core levels and field gradients, in VASP (173 atoms): 2,597 s on 16 vCPUs (AMD EPYC)."]}